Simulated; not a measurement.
{"material": "amorphous B₇₈Si₁₃H₉ at 1.985 g/cm³", "nominal_atomic_percent": {"B": 78.0, "H": 9.0, "Si": 13.0}, "how_its_cells_were_made": "Learned potentials (NEPs) cooled 6 melts of about 107 atoms (starting temperature 2000 to 2300 K) at 4.5 to 20 K/ps, at the stated density. Of several coolings of each, the amorphous one of lowest energy was annealed by the learned potential PET-MAD. The amorphous ones were 6 from NEP89. VASP, in r²SCAN+rVV10 without spin, then relaxed each glass's atoms at 0 K. Springs hindered gas molecules from forming while it was hot. The density is an input. So fast a quench leaves far more dangling bonds than a real film has, and the composition may really crystallise or unmix.", "cell": "Number 4 of 6. One cell's values scatter about the glass's.", "atoms_in_the_cell": {"B": 84, "H": 10, "Si": 14}, "structure": {"method": "A learned potential's quench, last relaxed in r²SCAN+rVV10 by our DFT code.", "cubic_cell_side_angstrom": 10.313, "positions_angstrom": {"B": [[9.42, 9.29, 5.34], [0.38, 6.22, 10.31], [5.22, 4.28, 4.19], [1.45, 9.26, 0.04], [9.7, 0.61, 7.69], [6.88, 0.33, 4.47], [6.33, 3.61, 3.06], [3.53, 3.29, 4.54], [6.78, 5.19, 4.32], [5.31, 3.25, 1.56], [4.66, 7.3, 0.04], [6.56, 1.82, 5.42], [2.71, 3.43, 2.99], [3.24, 6.5, 9.85], [7.72, 8.46, 1.23], [6.09, 9.4, 1.6], [9.66, 1.76, 6.18], [7.65, 9.35, 5.63], [6.81, 7.85, 5.6], [0.32, 10.14, 1.35], [3.27, 5.9, 7.8], [3.71, 4.16, 1.69], [3.73, 2.38, 1.78], [10.13, 1.23, 0.26], [5.4, 8.05, 4.4], [5.27, 2.53, 4.29], [4.93, 3.32, 5.79], [7.96, 2.51, 6.14], [5.64, 6.42, 1.39], [0.63, 4.87, 8.91], [6.85, 1.58, 7.18], [7.12, 9.69, 9.16], [5.61, 4.86, 5.76], [5.9, 0.23, 3.01], [6.01, 7.19, 7.28], [9.1, 9.38, 7.01], [1.91, 6.26, 0.85], [2.31, 0.58, 9.35], [1.13, 4.69, 0.49], [0.11, 0.04, 6.25], [7.89, 6.42, 5.0], [10.1, 9.81, 10.08], [0.42, 0.7, 9.05], [3.77, 4.8, 3.41], [1.57, 7.54, 9.94], [2.35, 4.38, 7.9], [7.36, 6.65, 0.97], [2.0, 10.28, 1.61], [8.48, 10.12, 4.11], [8.61, 9.01, 9.96], [1.07, 1.52, 1.37], [6.63, 7.54, 2.27], [6.21, 6.45, 9.99], [5.31, 1.85, 2.7], [6.28, 5.45, 7.23], [4.65, 6.18, 6.73], [5.18, 4.9, 2.16], [3.71, 1.92, 3.51], [1.5, 5.87, 7.43], [4.92, 9.01, 3.04], [4.57, 9.19, 0.23], [9.87, 0.61, 4.73], [1.39, 1.99, 9.91], [5.4, 9.49, 8.87], [5.85, 0.09, 10.15], [7.61, 6.59, 6.79], [3.05, 9.95, 0.26], [3.59, 4.74, 9.15], [5.98, 7.83, 8.88], [6.42, 0.23, 6.21], [2.88, 4.85, 0.4], [7.84, 0.14, 7.7], [2.2, 7.0, 8.49], [6.6, 6.95, 3.87], [7.55, 7.69, 9.82], [2.71, 1.37, 0.72], [7.39, 5.0, 5.95], [8.53, 1.9, 7.62], [4.96, 7.91, 6.04], [1.92, 3.72, 9.53], [7.35, 10.21, 0.65], [8.3, 1.65, 4.54], [4.95, 8.06, 1.59], [0.5, 6.71, 8.65]], "H": [[8.12, 3.91, 6.18], [0.43, 0.89, 3.97], [1.1, 6.02, 6.3], [2.01, 6.64, 1.98], [1.29, 10.16, 6.34], [0.15, 2.65, 6.1], [9.71, 6.51, 0.55], [8.18, 5.85, 1.29], [8.71, 2.71, 8.47], [9.96, 4.33, 8.52]], "Si": [[6.42, 2.81, 10.3], [3.24, 1.01, 7.61], [8.3, 1.72, 0.88], [5.35, 1.56, 8.53], [3.07, 3.07, 6.53], [4.72, 9.69, 6.93], [5.69, 4.69, 8.99], [9.33, 7.66, 4.2], [9.1, 7.57, 7.96], [4.38, 6.32, 4.61], [9.22, 9.13, 2.4], [8.51, 2.9, 2.95], [3.37, 0.05, 3.03], [0.75, 3.38, 2.19]]}}, "density": {"method": "It's an input.", "g_per_cm3": 1.98}, "pressure": {"method": "The static pressure at that density, in r²SCAN+rVV10 by our DFT code.", "known_error": "It was within 1.5 GPa of VASP's in 19 films. It depends on the quench, and isn't a prediction of a deposited film's stress.", "gpa": -4.9}, "thermal_conductivity": {"method": "Calculated by the harmonic theory of Allen and Feldman, in r²SCAN+rVV10 without spin, by our plane-wave PAW DFT code. That relaxed the cell's atoms again at its volume, to 0.003 eV/Å, and found its force constants by perturbation theory, at 500 eV and the k-point (¼, ¼, ¼). They were interpolated to 4×4×4 wavevectors, with the long-ranged forces of the Born charges. A mode's diffusivity sums its couplings to the others by the heat flux, and we gave that sum's delta function a Gaussian's standard deviation of 1.9 meV, which is four spacings of the lower half of the modes. The modes have Bose–Einstein statistics, and the structure is frozen at every temperature. Anharmonicity, the long free paths of sound waves, any electrons' heat and a film's interfaces are left out.", "known_error": "It failed its check, and can read far too low. For 17 films of silicon nitride, silicon and carbon at room temperature, it gave a median 0.7 of the measured value, and 0.4 to 1.0 for eight in ten. It told them apart no better than one constant does. Hydrogenated silicon came out at a third of the measured value, and a bulk diamond-like carbon at under a tenth. Three carbon films read 0.8 to 1.5 at room temperature, and 0.4 to 0.9 at 100 K.", "cautions": ["Some of these results are doubtful; see the notes after them."], "at_300_k_w_per_m_k": 0.798, "along_x_y_and_z_at_300_k_w_per_m_k": [0.653, 0.825, 0.916], "by_temperature_w_per_m_k": {"100 K": 0.32, "150 K": 0.495, "200 K": 0.629, "250 K": 0.727, "300 K": 0.798, "400 K": 0.889, "500 K": 0.941, "600 K": 0.973}, "notes_on_the_results": {"cautions": ["In this cell, halving or doubling the Gaussian changes the value at 100 K by 21%."]}}, "dielectric_response": {"method": "Perturbation theory in r²SCAN+rVV10 by our DFT code, on a shifted 2×2×2 mesh, with the ions' part from the harmonic modes at Γ. One soft mode can dominate that part in a cell.", "known_error": "These weren't checked against measurements, and defect levels in a quenched cell's gap can inflate them. In 16 cells the electronic constant was a median 7% above that of a method in VASP, and the static one 11%.", "electronic_dielectric_constant": 13.2, "static_dielectric_constant": 15.7, "mean_born_charges_e": {"B": -0.14, "H": -0.38, "Si": 1.12}}, "run_times": ["r²SCAN+rVV10 relaxation, perturbation theory with a field and Allen–Feldman sums in our DFT code (108 atoms): 572 s on 16 vCPUs (AMD EPYC)."]}